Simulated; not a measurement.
{"formula": "La3RuSn", "space_group": "P-1", "property": "orbital make-up of the electronic states", "method": {"name": "r²SCAN, with Löwdin's projections of the states", "program": "our DFT code", "known_error": "In our tests on 61 crystals, our DFT code and VASP agreed within 0.05 eV on a centre and 1 point on a share nine times in ten, but another choice of orbitals often changes a share by 10 to 60% of itself, and typically moves a centre by 0.1 eV, or by 0.3 for an early metal's d and 0.7 for a metal's p."}, "notes": ["Our DFT code projects the states on free atoms' orbitals, made orthogonal by Löwdin's method, and our own script averages over energy, so counts and shares are approximate.", "A shell's centre is the mean energy of the middle 80% of its filled states, over all its element's atoms, and its marks are the means around their 10% and 90% points. Its count includes its share of the bonds, so a formally empty shell has one too.", "Energies are from the Fermi level, and states are counted down to −12 eV, or −17 for La 5d, Sn 5s and Sn 5p. A shell may have gaps between its marks, so its centre is a mean and needn't be a level. Weight in a distant band can pull a mark far out, and the centre too.", "Densities of states are of both spins, and are converged to about 5%, except beside narrow peaks and in dips. Those at the Fermi level are averaged over about 0.1 eV, so beside a steep edge they take in its tail.", "The rest of the states lies in shells that aren't named, such as most elements' outer s, or in no orbital, as between the atoms. Most metals' empty p shells aren't projected on, so their neighbours' counts and shares take in part of that weight.", "The d shell of La is wide enough to take in part of the neighbours' states, so its weight in the filled states and at the Fermi level can be too high.", "The f shell of La is empty in the free atom, so its count is mixed in from other states, and its weight in the filled states and at the Fermi level depends much on the projection.", "These states are calculated without spin–orbit coupling, which would split Sn 5p."], "caution": "The crystal's structure or ground state is in some doubt; see the notes after the results.", "structure": {"cell": {"a": 6.156, "b": 7.011, "c": 6.989, "alpha": 85.48, "beta": 79.58, "gamma": 87.88}, "sites": [["La", "2i", 0.1397, 0.2077, 0.3525], ["La", "2i", 0.3215, 0.043, 0.8225], ["La", "2i", 0.3449, 0.524, 0.7694], ["Ru", "2i", 0.3707, 0.8137, 0.5282], ["Sn", "2i", 0.1583, 0.715, 0.2133]], "relaxed_in": "r²SCAN", "starting_structure": "a calculated one from the Alexandria database"}, "values": {"filled_shells": {"La 5d": {"electrons_per_atom": 2.2, "centre_eV": -1.82, "lower_mark_eV": -4.0, "upper_mark_eV": -0.3}, "La 4f": {"electrons_per_atom": 0.2, "centre_eV": -1.66, "lower_mark_eV": -3.0, "upper_mark_eV": -0.3}, "Ru 4d": {"electrons_per_atom": 7.3, "centre_eV": -2.34, "lower_mark_eV": -3.2, "upper_mark_eV": -1.2}, "Sn 5s": {"electrons_per_atom": 1.4, "centre_eV": -7.26, "lower_mark_eV": -7.5, "upper_mark_eV": -6.1}, "Sn 5p": {"electrons_per_atom": 2.9, "centre_eV": -1.93, "lower_mark_eV": -3.1, "upper_mark_eV": -0.8}}, "states_at_the_fermi_level_per_eV_per_atom": 0.75, "mean_states_per_eV_per_atom_in_ranges_from_the_fermi_level": {"−1.5 to 0 eV": 0.78, "−0.3 to 0 eV": 0.68, "0 to 0.3 eV": 0.8, "0 to 1.5 eV": 1.12}, "shares_at_the_fermi_level_percent": {"La 5d": 64, "Ru 4d": 10, "La 4f": 7, "Sn 5p": 6, "Sn 5s": 1, "the rest": 13}, "states_at_the_fermi_level_per_eV_per_atom_of_its_element": {"La 5d": 0.79, "La 4f": 0.084, "Ru 4d": 0.36, "Sn 5s": 0.024, "Sn 5p": 0.23}}, "ground_state": {"method": "r²SCAN", "program": "our DFT code", "energy_above_hull_meV_per_atom": 56, "magnetic_order": "none"}, "notes_on_the_results": {"notes": ["Within 1.5 eV of the Fermi level the density of states, per eV and atom and averaged over about 0.1 eV, is highest (1.51) at the upper end of that range. Within 1.5 eV of the Fermi level it is lowest (0.54) at −0.90 eV.", "The remaining notes are on the crystal's structure and ground state.", "The crystal lies 56 meV per atom above another structure of this formula, one built by analogy with a form of La₃RhSn, in space group Pnma."]}, "run_times": {"this_property": ["Our DFT code, r²SCAN single point with density of states (10 atoms, 150 k-points, 1,100-point k-mesh for the density of states): 2.1 min on 16 vCPUs (Intel Xeon)."]}}